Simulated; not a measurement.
{"formula": "Rb5ErMo4O16", "space_group": "P2/c", "property": "refractive index and optical absorption", "method": {"name": "r²SCAN by independent particles, moved to HSE06's gap, without excitons, local fields, phonons or spin–orbit coupling", "program": "our DFT code", "known_error": "We have no test with 4f electrons held in the core, and in our tests on 54 other crystals with direct gaps over 1.2 eV, it missed the refractive index measured below the gap by 3% on average."}, "notes": ["The 4f electrons of Er are held in the core, so every transition from or to them is missing, and the real crystal can absorb light below these onsets.", "The onsets share the error of HSE06's gap. In our tests on 35 oxides of early transition metals to which it gave over 4 eV, HSE06's gap was always wider than the measured one, mostly an edge of absorption, by 1.0 eV on average.", "Coordinates of k are in the reciprocal axes of the conventional cell.", "The remaining notes are on the crystal's structure and ground state.", "Er is calculated as trivalent, with its 4f electrons held in the core, so their moment and levels are left out. Its PAW file is pslibrary's, regenerated with an added f projector that was set by agreement with VASP.", "The gap in r²SCAN is usually too narrow, but the 4f levels that are left out, above all Pr's and Tb's, can really lie inside a wide gap, and make the real one narrower still."], "structure": {"cell": {"a": 11.505, "b": 8.019, "c": 11.17, "beta": 113.53}, "sites": [["Rb", "2e", 0, 0.113, 0.25], ["Rb", "4g", 0.089, 0.3707, 0.6437], ["Rb", "4g", 0.3919, 0.1545, 0.8423], ["Er", "2f", 0.5, 0.409, 0.25], ["Mo", "4g", 0.2133, 0.1532, 0.0542], ["Mo", "4g", 0.3022, 0.3516, 0.4432], ["O", "4g", 0.1294, 0.2904, 0.1117], ["O", "4g", 0.1433, 0.4058, 0.3944], ["O", "4g", 0.1495, 0.1736, 0.8832], ["O", "4g", 0.1902, 0.0492, 0.6006], ["O", "4g", 0.3197, 0.142, 0.4147], ["O", "4g", 0.3732, 0.4711, 0.3537], ["O", "4g", 0.3838, 0.388, 0.6159], ["O", "4g", 0.3807, 0.2119, 0.1201]], "relaxed_in": "r²SCAN", "starting_structure": "a calculated one from the Materials Project"}, "values": {"refractive_index_at_long_wavelengths": 1.81, "electronic_permittivity": 3.29, "refractive_index_at_589_nm": 1.85, "refractive_index_at_589_nm_by_polarisation": {"at 51° from c": 1.84, "at 28° from a": 1.85, "along b": 1.86}, "birefringence_at_long_wavelengths": 0.019, "birefringence_at_589_nm": 0.021, "abbe_number": 34, "onset_of_direct_absorption_at_1_per_μm_eV": 5.68, "onset_above_band_gap_eV": 0.08, "onset_of_direct_absorption_at_10_per_μm_eV": 5.93, "direct_absorption_at_589_nm_per_μm": 0, "efficiency_of_an_ideal_solar_cell_0.5_μm_thick_by_direct_absorption_percent": 0.0}, "ground_state": {"method": "r²SCAN", "program": "our DFT code", "energy_above_hull_meV_per_atom": 0, "magnetic_order_without_4f_moments": "none"}, "notes_on_the_results": {"notes": ["Every transition is moved up by 1.10 eV, which makes the least direct gap 5.62 eV, as in HSE06. That is also its band gap, to within 0.02 eV.", "The transition across r²SCAN's least direct gap, at the zone-boundary point k = (0, 0.5, 0), is weak: its Kane energy 2|p|²/m is 0.02 eV, as a mean over polarisations. That is summed over the 2 transitions within about 0.03 eV of the lowest. The first transition at that point whose mean Kane energy is 1 eV or more lies 0.51 eV higher.", "The polarisations' onsets lie close together: their spread, from where one reaches 1 per μm to where all do, is 0.07 eV.", "Up to 13 eV, the mean ε₂, smoothed by 0.1 eV, has peaks of 6.9 at 6.4 eV, 5.2 at 9.3 eV and 3.4 at 11.2 eV."]}, "run_times": {"this_property": ["Our DFT code, HSE06 single point with band energies (52 atoms, 9 k-points, bands at 8 k-points): 9.2 min on 32 vCPUs (AMD EPYC).", "Our DFT code, r²SCAN single point with independent-particle optics (52 atoms, 24 k-points, 12-point k-mesh for the optics, 443 bands, k·p interpolation between the k-points): 92 s on 16 vCPUs (AMD EPYC).", "Our DFT code, r²SCAN single point with independent-particle optics (52 atoms, 24 k-points, 1 k-point for the optics, 161 empty bands): 55 s on 16 vCPUs (AMD EPYC).", "Together these used 5.6 vCPU-hours."]}}